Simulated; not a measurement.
{"formula": "ZnNi2O4", "space_group": "I4_1/a", "property": "shifts of the vibrations at Γ with pressure", "method": {"name": "harmonic modes at Γ, from force constants by displacements in r²SCAN+U, in cells with 1% less and more volume, with the shape and atoms relaxed, in the same magnetic order", "program": "The DFT code, with our own scripts for the modes and their slopes", "known_error": "We haven't tested a magnet's slopes against measurement, but in 14 insulators without moments, half of 62 measured slopes, all under 10 cm⁻¹ per GPa, were met within 0.4."}, "notes": ["A Grüneisen parameter is −d ln ν/d ln V, and a slope is that times the frequency over the bulk modulus, both at zero pressure and 0 K.", "In our tests, two codes' Grüneisen parameters differed by up to 0.15 for lines above 170 cm⁻¹, and mostly by up to 0.4 for those from 90 to 150, and none under 90 was compared. For a line near 90 cm⁻¹ that pressure softens fast, they were −5.9 and −4.4.", "Polar modes are taken at their transverse frequencies.", "The remaining notes are on the crystal's structure and ground state.", "In our tests on oxides, the gap in r²SCAN with a U missed measured ones by 0.5 eV on average, and was about as often too wide as too narrow.", "r²SCAN+U can choose the wrong magnetic order, or give one to a crystal that really has none."], "values": {"highest_mode_slope_cm-1_per_GPa": 5.4, "highest_mode_gruneisen_parameter": 1.53, "least_gruneisen_parameter_of_modes_from_50_cm-1": 0.23, "modes": [{"frequency_cm-1": 170, "symmetry": "Eg", "allowed_in": "Raman", "gruneisen_parameter": 1.32, "slope_cm-1_per_GPa": 1.2, "kinetic_energy_and_motion": "Zn 90%"}, {"frequency_cm-1": 173, "symmetry": "Bg", "allowed_in": "Raman", "gruneisen_parameter": 1.06, "slope_cm-1_per_GPa": 1.0, "kinetic_energy_and_motion": "Zn 93%"}, {"frequency_cm-1": 176, "symmetry": "Au", "allowed_in": "infrared", "gruneisen_parameter": 0.65, "slope_cm-1_per_GPa": 0.6, "kinetic_energy_and_motion": "Zn 56%, Ni 30%"}, {"frequency_cm-1": 181, "symmetry": "Eu", "allowed_in": "infrared", "gruneisen_parameter": 0.73, "slope_cm-1_per_GPa": 0.7, "kinetic_energy_and_motion": "Zn 55%, Ni 33%"}, {"frequency_cm-1": 196, "symmetry": "Bu", "allowed_in": "neither Raman nor infrared", "gruneisen_parameter": 0.23, "slope_cm-1_per_GPa": 0.2, "kinetic_energy_and_motion": "Ni 82%, O 18%"}, {"frequency_cm-1": 216, "symmetry": "Eu", "allowed_in": "infrared", "gruneisen_parameter": 0.32, "slope_cm-1_per_GPa": 0.4, "kinetic_energy_and_motion": "Ni 76%, O 18%"}, {"frequency_cm-1": 281, "symmetry": "Au", "allowed_in": "infrared", "gruneisen_parameter": 1.6, "slope_cm-1_per_GPa": 2.4, "kinetic_energy_and_motion": "Ni 98%"}, {"frequency_cm-1": 298, "symmetry": "Bu", "allowed_in": "neither Raman nor infrared", "gruneisen_parameter": 1.19, "slope_cm-1_per_GPa": 1.9, "kinetic_energy_and_motion": "Ni 90%"}, {"frequency_cm-1": 312, "symmetry": "Ag", "allowed_in": "Raman", "gruneisen_parameter": 1.72, "slope_cm-1_per_GPa": 2.8, "kinetic_energy_and_motion": "O 100%; stretches Ni–O"}, {"frequency_cm-1": 324, "symmetry": "Eg", "allowed_in": "Raman", "gruneisen_parameter": 1.04, "slope_cm-1_per_GPa": 1.8, "kinetic_energy_and_motion": "O 97%; stretches Ni–O"}, {"frequency_cm-1": 332, "symmetry": "Au", "allowed_in": "infrared", "gruneisen_parameter": 1.35, "slope_cm-1_per_GPa": 2.4, "kinetic_energy_and_motion": "Ni 74%"}, {"frequency_cm-1": 338, "symmetry": "Eu", "allowed_in": "infrared", "gruneisen_parameter": 1.41, "slope_cm-1_per_GPa": 2.5, "kinetic_energy_and_motion": "Ni 74%, O 15%"}, {"frequency_cm-1": 373, "symmetry": "Bg", "allowed_in": "Raman", "gruneisen_parameter": 1.46, "slope_cm-1_per_GPa": 2.9, "kinetic_energy_and_motion": "O 99%; stretches Ni–O"}, {"frequency_cm-1": 396, "symmetry": "Bu", "allowed_in": "neither Raman nor infrared", "gruneisen_parameter": 1.21, "slope_cm-1_per_GPa": 2.5, "kinetic_energy_and_motion": "Ni 65%, O 35%"}, {"frequency_cm-1": 412, "symmetry": "Ag", "allowed_in": "Raman", "gruneisen_parameter": 0.97, "slope_cm-1_per_GPa": 2.1, "kinetic_energy_and_motion": "O 100%; stretches Ni–O"}, {"frequency_cm-1": 431, "symmetry": "Eu", "allowed_in": "infrared", "gruneisen_parameter": 1.49, "slope_cm-1_per_GPa": 3.4, "kinetic_energy_and_motion": "O 76%, Ni 22%; stretches Ni–O"}, {"frequency_cm-1": 446, "symmetry": "Eg", "allowed_in": "Raman", "gruneisen_parameter": 1.82, "slope_cm-1_per_GPa": 4.3, "kinetic_energy_and_motion": "O 95%; stretches Ni–O"}, {"frequency_cm-1": 464, "symmetry": "Bg", "allowed_in": "Raman", "gruneisen_parameter": 1.68, "slope_cm-1_per_GPa": 4.1, "kinetic_energy_and_motion": "O 95%"}, {"frequency_cm-1": 467, "symmetry": "Au", "allowed_in": "infrared", "gruneisen_parameter": 1.21, "slope_cm-1_per_GPa": 3.0, "kinetic_energy_and_motion": "O 96%; stretches Ni–O"}, {"frequency_cm-1": 474, "symmetry": "Bu", "allowed_in": "neither Raman nor infrared", "gruneisen_parameter": 1.06, "slope_cm-1_per_GPa": 2.6, "kinetic_energy_and_motion": "O 57%, Ni 43%"}, {"frequency_cm-1": 560, "symmetry": "Eu", "allowed_in": "infrared", "gruneisen_parameter": 1.4, "slope_cm-1_per_GPa": 4.1, "kinetic_energy_and_motion": "O 71%, Ni 28%; stretches Ni–O"}, {"frequency_cm-1": 560, "symmetry": "Bg", "allowed_in": "Raman", "gruneisen_parameter": 1.71, "slope_cm-1_per_GPa": 5.0, "kinetic_energy_and_motion": "O 99%; stretches Ni–O"}, {"frequency_cm-1": 566, "symmetry": "Bu", "allowed_in": "neither Raman nor infrared", "gruneisen_parameter": 1.34, "slope_cm-1_per_GPa": 4.0, "kinetic_energy_and_motion": "O 85%; stretches Ni–O"}, {"frequency_cm-1": 577, "symmetry": "Eg", "allowed_in": "Raman", "gruneisen_parameter": 1.74, "slope_cm-1_per_GPa": 5.3, "kinetic_energy_and_motion": "O 98%"}, {"frequency_cm-1": 585, "symmetry": "Au", "allowed_in": "infrared", "gruneisen_parameter": 1.25, "slope_cm-1_per_GPa": 3.9, "kinetic_energy_and_motion": "O 71%, Ni 29%; stretches Ni–O"}, {"frequency_cm-1": 631, "symmetry": "Eu", "allowed_in": "infrared", "gruneisen_parameter": 1.61, "slope_cm-1_per_GPa": 5.3, "kinetic_energy_and_motion": "O 81%, Ni 18%; stretches Ni–O and Zn–O"}, {"frequency_cm-1": 640, "symmetry": "Au", "allowed_in": "infrared", "gruneisen_parameter": 1.61, "slope_cm-1_per_GPa": 5.4, "kinetic_energy_and_motion": "O 81%, Ni 18%; stretches Ni–O and Zn–O"}, {"frequency_cm-1": 658, "symmetry": "Ag", "allowed_in": "Raman", "gruneisen_parameter": 1.55, "slope_cm-1_per_GPa": 5.4, "kinetic_energy_and_motion": "O 100%; stretches Zn–O and Ni–O"}, {"frequency_cm-1": 668, "symmetry": "Bu", "allowed_in": "neither Raman nor infrared", "gruneisen_parameter": 1.53, "slope_cm-1_per_GPa": 5.4, "kinetic_energy_and_motion": "O 95%; stretches Ni–O and Zn–O"}], "bulk_modulus_GPa": 190, "percent_change_of_axes_for_1_percent_of_volume": {"a": 0.35, "c": 0.3}}, "structure": {"origin_choice": 2, "cell": {"a": 5.861, "c": 8.013}, "sites": [["Zn", "4a", 0, 0.25, 0.125], ["Ni", "8d", 0, 0, 0.5], ["O", "16f", 0.0225, 0.0224, 0.7356]], "relaxed_in": "r²SCAN+U (U = 2.4 eV on Ni)", "starting_structure": "a calculated one from the Materials Project"}, "ground_state": {"method": "r²SCAN+U", "program": "dft", "energy_above_hull_meV_per_atom": 0, "magnetic_order": "ferromagnetic"}, "notes_on_the_results": {"notes": ["A separate calculation of its harmonic spectrum, by frozen waves, found no imaginary mode at its own wavevectors."]}, "run_times": {"this_property": ["r²SCAN+U relaxation in a fixed cell, 5 runs (14 atoms, 7×7×7 k-mesh, spin-polarised): from 12 s (1 step) to 25 s (5 steps) on 16 vCPUs (AMD EPYC), summing to 89 s.", "r²SCAN+U finite-difference Γ-point phonons with their ground state, 3 runs (14 atoms, 7×7×7 k-mesh, spin-polarised): 4.9 to 7.8 min each on 16 vCPUs, summing to 18 min.", "Together these used 5.1 vCPU-hours."]}}